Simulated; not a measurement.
{"formula": "BaSrSi4O4N4", "space_group": "P1", "property": "spin–orbit splittings at the band edges", "method": {"name": "r²SCAN with spin–orbit coupling", "program": "dft", "known_error": "In our tests on 11 semiconductors with no atom heavier than tellurium, r²SCAN's split-off energies were typically 5% under the measured ones (in Carrier and Wei, arXiv:cond-mat/0403409), while its gaps are usually too narrow, and its spin splittings have had only one test against measurement (Sakano et al., arXiv:1205.3005)."}, "notes": ["The bands, and so the gap, were made self-consistent with spin–orbit coupling, with no atom moved.", "The remaining notes are on the crystal's structure and ground state.", "The gap in r²SCAN is typically 20 to 30% too narrow, by our tests."], "values": {"r²SCAN_gap_without_the_coupling_eV": 4.91, "r²SCAN_gap_with_the_coupling_eV": 4.91, "valence_top_at": "Γ", "conduction_bottom_at": "Γ", "valence_spin_splitting_meV": 0, "valence_spin_splitting_coefficient_α_eV_Å": "under 0.05", "conduction_spin_splitting_meV": 0, "conduction_spin_splitting_coefficient_α_eV_Å": "under 0.05"}, "structure": {"cell": {"a": 7.294, "b": 7.283, "c": 7.281, "alpha": 82.16, "beta": 80.98, "gamma": 81.03}, "sites": [["Ba", "1a", 0, 0, 0], ["Ba", "1a", 0.1111, 0.9918, 0.474], ["Sr", "1a", 0.1237, 0.47, 0.9653], ["Sr", "1a", 0.9845, 0.5264, 0.5078], ["Si", "1a", 0.4462, 0.6519, 0.2044], ["Si", "1a", 0.4553, 0.1535, 0.7071], ["Si", "1a", 0.4552, 0.5555, 0.606], ["Si", "1a", 0.4639, 0.0611, 0.1043], ["Si", "1a", 0.6446, 0.878, 0.4262], ["Si", "1a", 0.656, 0.3803, 0.9258], ["Si", "1a", 0.6578, 0.7761, 0.8298], ["Si", "1a", 0.661, 0.2815, 0.3327], ["O", "1a", 0.2266, 0.668, 0.1828], ["O", "1a", 0.2336, 0.1782, 0.6967], ["O", "1a", 0.2369, 0.6387, 0.6439], ["O", "1a", 0.2502, 0.1606, 0.1336], ["O", "1a", 0.8608, 0.8371, 0.3371], ["O", "1a", 0.8718, 0.3526, 0.8314], ["O", "1a", 0.8796, 0.3053, 0.3195], ["O", "1a", 0.8802, 0.7854, 0.7993], ["N", "1a", 0.493, 0.8643, 0.2671], ["N", "1a", 0.5046, 0.3628, 0.768], ["N", "1a", 0.5114, 0.4837, 0.384], ["N", "1a", 0.5216, 0.9839, 0.8848], ["N", "1a", 0.5946, 0.1, 0.4995], ["N", "1a", 0.5939, 0.5999, 1.0015], ["N", "1a", 0.601, 0.7184, 0.6216], ["N", "1a", 0.6201, 0.2155, 0.1205]], "relaxed_in": "r²SCAN", "starting_structure": "a calculated one from the Alexandria database"}, "ground_state": {"method": "r²SCAN", "program": "dft", "energy_above_hull_meV_per_atom": 2, "magnetic_order": "none"}, "notes_on_the_results": {"notes": ["Without the coupling, neither edge is a threefold level that lies clear of the other bands, so no split-off energy is given.", "Spins at the valence edge: the band's two branches lie within 1 meV of each other. Near Γ they have no splitting that is linear in k, or one with a coefficient under 0.05 eV Å. The fit gives about 0.019, which is too small to be resolved here.", "Spins at the conduction edge: the band's two branches lie within 1 meV of each other. Near Γ they have no splitting that is linear in k, or one with a coefficient under 0.05 eV Å. The fit gives about 0.006, which is too small to be resolved here."]}, "run_times": {"this_property": ["r²SCAN+SOC single point with band energies (28 atoms, 36 k-points, with a search for the band edges over many further k-points): 2.4 min on 16 vCPUs (AMD EPYC)."]}}